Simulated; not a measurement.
{"property": "migration barrier of a dopant or an impurity", "host": "BAs", "host_structure": "zinc-blende", "guest": "W", "defect": "interstitial W", "charge": 0, "unpaired_electrons": 0, "choice_of_charge": "A rough first look in r²SCAN tried the charges +4, +3, +2, +1 and 0. This one was taken as the lowest of those over part of the gap. It needn't be the stable one at a given Fermi level.", "definition": "The highest point of the lowest path that was found on which the guest can travel without end in at least one direction, counted from the defect's lowest form (a form is a relaxed local minimum), at a fixed charge and spin. As for diffusion in equilibrium, the path needn't pass through that form, though a guest that starts there has to get out of it first. The guest may take a host atom's site while that atom stays beside it (within 3.3 Å for the lowest form, unless the path has a lower one, and about 4.7 Å on the way, or 0.3 Å more in the larger cell). It leaves out the energy to form the defect, and any trapping at others.", "method": "Plane-wave PAW DFT in our DFT code, on the host's r²SCAN lattice, with the supercell fixed and all atoms free. Forms were relaxed from many starts and joined by climbing-image elastic bands, in r²SCAN at 420 eV, in 64 sites with 2×2×2 k-points. The search then went on from its low forms and hops in 216 sites with one mean-value k-point. In all it took 76 relaxations and 55 bands in r²SCAN. r²SCAN's barrier is from single points on the deciding structures, at 520 eV with 2×2×2 k-points. HSE06's adds to each of those the change from r²SCAN to HSE06 in the 64-site cell, where both relaxed the forms and the bands. HSE06 had no search of its own. The barrier has no spin polarisation. Single points at 420 eV, with the searches' k-points, then tested the lowest form and the highest saddle against r²SCAN's triplet and, if that lay under 2.5 eV above, against a start with opposite spins. Warnings about magnetism can come from those. There is no zero-point, thermal, spin–orbit or added dispersion term.", "known_errors": "Against measured barriers of interstitials, r²SCAN missed 13 in covalent semiconductors, mostly silicon, by 0.11 eV on average (at worst 0.75 too low); 5 of H, Li and He in TiO₂, SnO₂ and In₂O₃ by 0.42 eV on average (at worst 1.15 too low); and 10 loosely measured ones, most in nitrides, by 0.43 eV on average (at worst 1.15 too low). HSE06 did about as well. None was of a halogen or in HfO₂, ZrO₂ or Al₂O₃, and a measured barrier can include trapping or be along a harder direction. The search can miss a lower form or path. A second one, with other random starts and twice the effort, moved 3 of 97 barriers by over 0.1 eV. VASP, on the same structures, came within 0.02 eV of 18 r²SCAN barriers of closed-shell defects in hosts with a gap, on average, and 0.11 at worst.", "doubts": ["Some of these results are doubtful; see the notes after them."], "migration_barrier_eV": {"r2SCAN": 3.42, "HSE06": 3.49}, "r2SCAN_barrier_is_for_travel": "in all three dimensions", "directions": {"about": "These are r²SCAN's as relaxed, and those by extent count from form A. Directions and planes are in the conventional cell, and stand for their equivalents, which together may span more dimensions than one path does. All but the lowest had a lighter search, and so are upper bounds.", "r2SCAN_barriers_by_extent_of_travel_eV": {"in all three dimensions": 3.42}}, "path": {"about": "Structures and energies here are r²SCAN's as relaxed, before the final single points, and energies count from form A. A letter stands for all of a form's copies by symmetry, and a hop may be taken either way. Up to five of the lowest forms are listed, with those on the path. Other atoms than those named may lie well off their sites.", "forms": {"A": {"r2SCAN_energy_eV": 0.0, "is": "W between the sites. Nearest to the guest are 4 B at 2.13 to 2.15 Å and 6 As at 2.56 to 2.57 Å."}, "B": {"r2SCAN_energy_eV": 1.67, "is": "W on a site of B, with a displaced B atom 2.0 Å from it. Nearest to the guest are 1 B at 1.99 Å and 4 As at 2.34 to 2.43 Å."}, "C": {"r2SCAN_energy_eV": 2.57, "is": "W between the sites. Nearest to the guest are 4 As at 2.32 to 2.36 Å and 6 B at 2.39 to 2.57 Å."}, "D": {"r2SCAN_energy_eV": 2.93, "is": "W on a site of B, with a displaced B atom 2.3 Å from it. Nearest to the guest are 4 As at 2.20 to 2.38 Å and 1 B at 2.32 Å."}, "E": {"r2SCAN_energy_eV": 2.99, "is": "W between the sites, with a displaced B atom 1.9 Å from it, and a host atom on another element's site. Nearest to the guest are 3 B at 1.89 to 2.05 Å and 1 As at 2.28 Å."}}, "hops": [{"hop": 1, "between": ["A", "B"], "largest_moves": "W by 2.1 Å and B by 2.0 Å", "r2SCAN_energies_along_it_eV": [0.0, 0.29, 1.51, 2.52, 3.25, 3.42, 2.87, 2.02, 1.68], "is_the_highest": true}], "a_sequence_of_hops_that_repeats": [1, 1], "at_the_highest_saddle": "Nearest to the guest are 1 B at 2.03 Å, 3 As at 2.32 to 2.43 Å and 1 B at 2.48 Å."}, "r2SCAN_as_relaxed_by_sites_in_the_supercell_eV": {"64": 3.71, "216": 3.42, "64, for the larger cell's form and saddle": 3.71}, "structures": {"about": "The cells are the host's r²SCAN ones. The atoms are those within 4.5 Å of the guest, in Å from it, as r²SCAN relaxed them. The saddle needn't lie beside the lowest form.", "space_group": "F-43m (216)", "conventional_cell_ang": [[4.784, 0.0, 0.0], [0.0, 4.784, 0.0], [0.0, 0.0, 4.784]], "supercell_ang": [[0.0, -14.351, 0.0], [-14.351, 0.0, 0.0], [0.0, 0.0, -14.351]], "lowest_form": ["W 0.00 0.00 0.00", "B -1.24 1.22 -1.23", "B 1.24 1.24 1.25", "B 1.25 -1.24 -1.24", "B -1.24 -1.25 1.24", "As 0.01 2.56 0.01", "As 0.01 -0.01 -2.56", "As -2.56 -0.01 0.00", "As 2.57 -0.01 -0.01", "As 0.00 0.00 2.57", "As -0.01 -2.57 0.00", "B 1.23 3.63 -1.22", "B -3.63 1.22 1.23", "B 1.23 1.22 -3.63", "B -1.22 -1.23 -3.63", "B -1.23 3.63 1.23", "B -3.63 -1.24 -1.22", "B 3.63 -1.23 1.23", "B 1.23 -1.23 3.63", "B -1.22 -3.64 -1.22", "B 3.64 1.23 -1.22", "B -1.23 1.22 3.64", "B 1.23 -3.64 1.23", "As 2.40 2.40 -2.40", "As -2.40 2.39 2.40", "As -2.40 -2.40 -2.40", "As 2.40 -2.40 2.40", "As -2.40 2.40 -2.40", "As 2.42 2.40 2.41", "As 2.41 -2.42 -2.41", "As -2.41 -2.41 2.41"], "highest_saddle": ["W 0.00 0.00 0.00", "B 0.83 1.82 -0.38", "As 0.64 -0.73 -2.10", "As -2.11 -0.64 0.93", "As 0.39 1.89 1.48", "B 1.63 -1.79 -0.51", "B 1.67 0.50 2.17", "B -0.76 -1.84 2.00", "As -1.76 1.59 -1.55", "As 2.83 -0.56 0.73", "As 0.43 -3.02 0.73", "As 0.45 -0.71 3.27", "B 1.83 3.01 -0.77", "B 1.84 0.57 -3.06", "B -0.72 -1.92 -2.98", "B -3.14 -1.84 -0.41", "B -3.23 0.58 2.07", "As -1.90 -3.01 -1.64", "B -0.92 3.09 2.25", "As 3.01 1.77 -1.83", "B -0.69 2.89 -2.83", "B 4.07 0.59 -0.49", "B -3.06 0.53 -2.80", "B -3.04 2.86 -0.41", "As -2.04 1.76 3.29", "B -0.73 -4.24 -0.46", "As 0.51 1.76 -4.09", "As 2.87 -3.02 -1.67", "B -0.76 0.55 4.40"]}, "notes_on_the_results": {"doubts": ["In r²SCAN the search met a form with two or more host atoms on other elements' sites, 2.8 eV under the path's top. It doesn't follow such forms, and a path through them could be lower."]}, "warnings_in_any_run_including_those_set_aside": {"cutoff_below_recommended": "The cutoff of 420 eV is below the recommended 500 eV.", "changed_orbitals": "An atom's p, d or f electrons moved to other orbitals or atoms between two SCF runs.", "neb_electronic_states": "The barrier may be based on energies from two different electronic states.", "neb_end_point": "The last end point has a residual force of 0.107 eV/Å, so the barrier from this end point is underestimated.", "lost_moment": "An atom or the cell lost its initial magnetic moment."}, "run_times": ["a first look at one charge, with several r²SCAN relaxations side by side, in our DFT code (65 atoms): 863 s on 16 vCPUs (AMD EPYC).", "a stretch of the search, which is many r²SCAN relaxations and elastic bands, in our DFT code, 5 runs (65 to 217 atoms): 1,566 to 8,521 s each on 16 vCPUs (AMD EPYC).", "r²SCAN single point, in our DFT code, 3 runs (65 atoms): 30 to 111 s each on 16 vCPUs (AMD EPYC).", "r²SCAN single point, at the higher cutoff and on the finer mesh, in our DFT code, 2 runs (217 atoms): 259 to 263 s each on 16 vCPUs (AMD EPYC).", "relaxations in r²SCAN and then in HSE06, in our DFT code (65 atoms): 171 s on 16 vCPUs (AMD EPYC).", "elastic bands in r²SCAN and then in HSE06, with their ends' relaxations, in our DFT code (65 atoms): 1,394 s on 16 vCPUs (AMD EPYC).", "HSE06 single point, in our DFT code (65 atoms): 115 s on 16 vCPUs (AMD EPYC).", "r²SCAN single points that test a closed shell against spin-polarised states, in our DFT code (217 atoms): 796 s on 16 vCPUs (AMD EPYC).", "r²SCAN and HSE06 single points that test a closed shell against spin-polarised states, in our DFT code, 2 runs (65 atoms): 879 to 950 s each on 16 vCPUs (AMD EPYC)."]}